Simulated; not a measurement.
{"formula": "GaVSe3", "space_group": "P2_1/m", "property": "relaxed structure and formation energy", "method": {"name": "r²SCAN+rVV10", "program": "dft", "known_error": "On layered crystals in our tests, it missed measured formation enthalpies by 0.08 eV per atom and volumes by 1.9% on average. Its competing phases and elements may have used any of our builds. Put on one zero, their energies agreed within 0.13 meV per atom in nine of ten, but about one magnetic run in fifty ended in another state."}, "notes": ["A learned potential took the relaxation's first steps, and DFT finished it. No distortion of lower symmetry was looked for, except any that an order of spins or orbitals brings, so the crystal may be unstable against one.", "The hull is built from a list of measured and predicted phases of these elements, in the same method. Most of those were relaxed by a learned potential and then loosely by DFT, which in a few left the potential's cell as it was.", "In our tests the cohesive energies of 22 transition metals missed by 0.4 eV per atom on average, and a compound carries its elements' errors in proportion.", "A label such as Se1 counts that element's sites, in the structure's order.", "The formation energy is relative to α-Ga, bcc V and trigonal Se.", "Its gap is called direct or indirect in the zone of the magnetic cell, which is twice as large as the crystal's primitive cell and folds its bands.", "Without a U, the gap in r²SCAN+rVV10 of a compound with moments on an open d shell can be several times too narrow.", "r²SCAN+rVV10 can choose the wrong magnetic order, or give one to a crystal that really has none."], "values": {"formation_energy_eV_per_atom": -0.779, "energy_above_hull_meV_per_atom": 74, "cohesive_energy_eV_per_atom": 3.99, "band_gap_eV": 0.55, "gap_is_direct": false, "least_direct_gap_eV": 0.63, "density_g_per_cm3": 5.15, "volume_Å3_per_atom": 23.06, "magnetic_order": "antiferromagnetic", "kind_of_order_is_decided_in_this_method": true, "net_moment_μB_per_formula_unit": 0.0, "dimensions_of_bonding": 2, "is_polar": false, "nearest_neighbours_Å": {"Ga–Se": 2.33, "V–Se": 2.42}, "neighbours": {"Ga": "4 Se (1 at 2.33, 2 at 2.39 and 1 at 2.59 Å) [GaSe₄, with angles of 92, 103, 120 and 122°]", "V": "6 Se at 2.42 to 2.71 Å and 2 V at 3.28 Å [VSe₆ octahedron, uneven bonds, angles 79 to 99°]", "Se1": "2 Ga at 2.39 Å (103° apart) and 1 V at 2.71 Å", "Se2": "1 Ga at 2.33 Å and 2 V at 2.57 Å", "Se3": "3 V (1 at 2.42 and 2 at 2.61 Å) and 1 Ga at 2.59 Å"}, "shortest_distances_of_other_pairs_Å": {"Ga–V": 3.69, "Ga–Ga": 3.75}, "lowest_mixture_of_other_formulas": [{"formula": "Ga2Se3", "space_group": "Cc", "share_of_atoms": 0.429, "formation_energy_eV_per_atom": -0.694, "structure_is_from": "the Materials Project"}, {"formula": "GaV4Se8", "space_group": "F-43m", "share_of_atoms": 0.371, "formation_energy_eV_per_atom": -0.927, "structure_is_from": "the Materials Project"}, {"formula": "V3Se4", "space_group": "C2/m", "share_of_atoms": 0.2, "formation_energy_eV_per_atom": -1.055, "structure_is_from": "the Materials Project"}], "energy_above_that_mixture_meV_per_atom": 74}, "structure": {"cell": {"a": 6.265, "b": 3.747, "c": 9.885, "beta": 96.38}, "sites": [["Ga", "2e", 0.0127, 0.25, 0.2729], ["V", "2e", 0.4714, 0.25, 0.863], ["Se", "2e", 0.1694, 0.25, 0.6437], ["Se", "2e", 0.3857, 0.25, 0.2811], ["Se", "2e", 0.7633, 0.25, 0.0454]], "relaxed_in": "r²SCAN+rVV10", "before_relaxation": {"source": "a calculated one from the Alexandria database", "space_group": "P2_1/m", "cell": {"a": 6.329, "b": 3.785, "c": 10.428, "beta": 96.28}, "sites": [["Ga", "2e", 0.0095, 0.25, 0.2631], ["V", "2e", 0.4728, 0.25, 0.8683], ["Se", "2e", 0.1753, 0.25, 0.6568], ["Se", "2e", 0.3844, 0.25, 0.2676], ["Se", "2e", 0.7583, 0.25, 0.0458]]}}, "notes_on_the_results": {"notes": ["Through its 4 Se, Ga shares edges with 2 V, and corners with 2 Ga (Ga–Se–Ga 103°) and 3 V. Through its 6 Se, V shares edges with 2 Ga and 4 V, and corners with 3 Ga.", "The strongest bonds, judged by their lengths, form layers, and the shortest contact between those is Ga–Se at 3.69 Å.", "Another structure of this formula, one built by analogy with a form of GaCrSe₃, in space group Pnma, lies 42 meV per atom below the crystal. That structure has a formation energy of −0.822 eV per atom and 23.5 Å³ per atom, and is listed with 20 atoms in its primitive cell. On its own mesh of k-points, that structure's gap is zero in r²SCAN+rVV10 (a full calculation may find another magnetic order, and a gap that differs by about 1 eV)."]}, "run_times": {"relaxation_and_ground_state": ["The learned potential PET-OMat, first guess at the structure, which DFT may not use (10 atoms): 9 s on 4 vCPUs (AMD EPYC).", "r²SCAN+rVV10 single point, 2 runs (10 atoms): 9 s (80 k-points, light settings) and 14 s (36 k-points, spin-polarised) on 4 vCPUs.", "r²SCAN+rVV10 single point, 13 runs (spin-polarised): from 6 s (10 atoms, 80 k-points, light settings) to 23 s (20 atoms, 48 k-points, light settings) on 16 vCPUs, summing to 2.5 min.", "r²SCAN+rVV10 relaxation, 9 runs (spin-polarised): from 15 s (10 atoms, 150 k-points, 2 steps) to 41 s (10 atoms, 80 k-points, 9 steps) on 16 vCPUs (AMD EPYC), summing to 4.0 min.", "r²SCAN+rVV10 single point with band energies, 2 runs (20 atoms, 96 k-points, spin-polarised): 18 s (bands at 21 k-points) and 74 s (bands at 104 k-points) on 16 vCPUs (AMD EPYC).", "Together these used 2.2 vCPU-hours."]}}